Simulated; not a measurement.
{"formula": "CsAmW2O8", "space_group": "C2/c", "property": "electric field gradients and quadrupole couplings", "method": {"name": "r²SCAN", "program": "dft", "known_error": "In our tests on 74 crystals, none a known magnet or with a U, 83 quadrupole couplings lay typically 10% from the measured ones, but small ones can be far off, and in four salts with nearly degenerate d orbitals Fe's Mössbauer splittings were mostly 1.6 to 3 times too large."}, "notes": ["The gradients are for atoms at rest. Vzz is the tensor's principal value of largest size. A coupling is the size of eQVzz/h, for the isotope's tabulated quadrupole moment Q (Stone, IAEA, INDC(NDS)-0833, 2021). A site's number counts its element's sites in the structure's order.", "Spin–orbit coupling is left out, which can move the gradients at and beside Am and W. In our tests it moved some heavy elements' by next to nothing, and Bi's in Bi₂Se₃ by over half.", "We haven't compared a gradient at W with measurement, so the known error doesn't cover it.", "The remaining notes are on the crystal's structure and ground state.", "Rough estimates, from structures that learned potentials relaxed, put some other structures of this formula higher, and DFT didn't calculate them.", "Nearly all the compounds of Am from which the hull is built are copies of like elements' compounds, so a missing competing phase is likelier than usual.", "A partly filled 5f shell has several states in r²SCAN, and a calculation can end in one that is up to 0.1 eV per atom above the lowest, with another gap and another ranking of the magnetic orders. In our tests against measurement, r²SCAN bound trivalent americium too weakly, by about 0.8 eV for each Am atom, and tetravalent by 0.4. So it can make americium divalent where it really isn't.", "The ground state's moments on americium are the spins alone, without the orbital moments that spin–orbit coupling brings. In trivalent americium, the usual kind, the orbital moment cancels the spin, so americium may really have no moment.", "r²SCAN puts the filled 5f levels of americium too high and the empty ones too low, so the real gap may be much wider than r²SCAN's, as it was by 1.5 to 2 eV in our tests of three dioxides.", "The ground state's band edges weren't searched for again with spin–orbit coupling, so its gap with that may be too wide. The ground state's two gaps alone don't show whether spin–orbit coupling has inverted the bands.", "With spin–orbit coupling a gap in r²SCAN is usually too narrow, unless the bands are inverted, so it needn't be nearer the real one than the gap without.", "r²SCAN can choose the wrong magnetic order, or give one to a crystal that really has none."], "caution": "Some of these results are doubtful; see the notes after them.", "structure": {"cell": {"a": 10.877, "b": 10.79, "c": 7.678, "beta": 130.34}, "sites": [["Cs", "4e", 0, 0.1964, 0.25], ["Am", "4e", 0, 0.7733, 0.25], ["W", "8f", 0.191, 0.4975, 0.7267], ["O", "8f", 0.0231, 0.3953, 0.9709], ["O", "8f", 0.1373, 0.0775, 0.7026], ["O", "8f", 0.1842, 0.4348, 0.4311], ["O", "8f", 0.2286, 0.1547, 0.1382]], "relaxed_in": "r²SCAN", "starting_structure": "a guess, made by putting other elements into another crystal's structure, with its cell estimated from like compounds, by learned potentials and a fit to DFT's volumes"}, "values": {"sites": {"Cs": {"Vzz_1e21_V_per_m2": 4.39, "asymmetry": 0.56, "isotope": "133Cs", "quadrupole_coupling_size_MHz": 0.364, "highest_NQR_line_MHz": 0.076}, "Am": {"Vzz_1e21_V_per_m2": null}, "W": {"Vzz_1e21_V_per_m2": 30.6, "asymmetry": 0.64}, "O1": {"Vzz_1e21_V_per_m2": -2.92, "asymmetry": 0.4, "Vzz_axis": "at 90° to its shortest bond (to W)", "isotope": "17O", "quadrupole_coupling_size_MHz": 1.81, "highest_NQR_line_MHz": 0.527}, "O2": {"Vzz_1e21_V_per_m2": -2.31, "asymmetry": 0.42, "isotope": "17O", "quadrupole_coupling_size_MHz": 1.43, "highest_NQR_line_MHz": 0.415}, "O3": {"Vzz_1e21_V_per_m2": 2.92, "asymmetry": 0.4, "Vzz_axis": "along c", "isotope": "17O", "quadrupole_coupling_size_MHz": 1.81, "highest_NQR_line_MHz": 0.526}, "O4": {"Vzz_1e21_V_per_m2": -2.86, "asymmetry": 0.75, "isotope": "17O", "quadrupole_coupling_size_MHz": 1.77, "highest_NQR_line_MHz": 0.489}}}, "ground_state": {"method": "r²SCAN", "program": "dft", "energy_above_hull_meV_per_atom": 0, "magnetic_order": "ferromagnetic", "kind_of_order_is_decided_in_this_method": false}, "notes_on_the_results": {"notes": ["In 10²¹ V/m², Vzz comes out as +18.2 (asymmetry 0.92) at Am. That isn't given as a value, since the f shell may be partly filled, and this calculation can't be relied on for which of its orbitals are filled.", "By Löwdin's projections, O1's p orbital along the axis of Vzz holds 1.70 electrons, and the two across it 1.62 each on average; O3's p orbital along the axis of Vzz holds 1.57 electrons, and the two across it 1.62 each on average; O4's p orbital along the axis of Vzz holds 1.67 electrons, and the two across it 1.59 each on average. These counts move charge from anions to cations, so they compare only between sites with like neighbours, and to about 0.03 electron. In our tests an imbalance of under 0.2 electron followed the gradient poorly.", "The gradients are those of the magnetic state, whose order, uneven filling of the orbitals or slight distortion can give a site a gradient or an asymmetry that the structure's symmetry forbids. Where it makes a site's atoms differ, the largest is given. Vzz runs from −2.31 to −2.21 at O2, from −2.86 to −2.46 at O4 and from +3.68 to +4.39 at Cs. An NQR line leaves out the hyperfine field of that order, which would split it.", "Where the asymmetry is near 1, Vzz's sign and axis say little.", "The remaining notes are on the crystal's structure and ground state.", "The magnetic order is undecided, since the lowest states are too close to rank with confidence.", "A distortion to a lower symmetry shifts atoms by up to 0.07 Å, which is averaged out in the structure that is given."]}, "run_times": {"this_property": ["r²SCAN single point with electric field gradients (96 atoms, 40 k-points, spin-polarised): 25 min on 16 vCPUs (Intel Xeon).", "r²SCAN single point (96 atoms, 40 k-points, spin-polarised): 33 min on 16 vCPUs (Intel Xeon).", "Together these used 15 vCPU-hours."]}}